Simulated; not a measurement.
{"formula": "Co5Ga", "space_group": "C2/m", "property": "magnetic ground state among collinear orders", "method": {"name": "r²SCAN", "program": "dft", "known_error": "On metals of V to Ni other than oxides and halides in our tests, it told rightly whether a magnet has a net moment or is an antiferromagnet in 82 of 96, made strong magnets' net moments 14% too large on average, and gave moments to 13 of 22 that have no magnetic order. Its competing phases and elements may have used any of our builds. Put on one zero, their energies agreed within 0.13 meV per atom in nine of ten, but about one magnetic run in fifty ended in another state."}, "notes": ["The moments are spins alone, and a site's is that within a sphere whose radius is about 0.4 of its atom's shortest bond.", "A label such as Co1 counts that element's sites, in the structure's order.", "Moments that are too large can reverse the polarisation's sign, as they do in iron.", "r²SCAN puts the magnetic metals Cr, Fe and Co too low in energy beside many of their compounds, so one that has been made can seem unstable, most of all where that element is among its competing phases.", "In our tests r²SCAN made most magnetic metals' net moments too large, a few by over half. A weak moment can be several times too large, and even a large one may not be real."], "caution": "Some of these results are doubtful; see the notes after them.", "values": {"magnetic_order": "ferromagnetic", "kind_of_order_is_decided_in_this_method": true, "net_moment_μB_per_formula_unit": 8.65, "magnetisation_T": 1.49, "site_moments_μB": {"Co1": 1.82, "Co2": 1.83, "Co3": 1.84, "Ga": -0.04}, "spin_polarisation_at_fermi_level_percent": -59, "list_of_orders": [{"order": "parallel spins", "energy_meV_per_magnetic_atom": 0}, {"order": "spins opposed in none of the Co1–Co2 pairs at 2.49 Å, none of the Co2–Co2 pairs at 2.50 Å and half of the Co2–Co3 pairs at 2.51 Å", "energy_meV_per_magnetic_atom": 124}, {"order": "spins opposed in none of the Co1–Co2 pairs at 2.49 Å, half of the Co2–Co2 pairs at 2.50 Å and 1/4 of the Co2–Co3 pairs at 2.51 Å", "energy_meV_per_magnetic_atom": 141}, {"order": "spins opposed in all of the Co1–Co2 pairs at 2.49 Å, all of the Co2–Co2 pairs at 2.50 Å and half of the Co2–Co3 pairs at 2.51 Å", "energy_meV_per_magnetic_atom": 196}]}, "structure": {"cell": {"a": 4.374, "b": 7.557, "c": 4.357, "beta": 109.63}, "sites": [["Co", "2a", 0, 0, 0], ["Co", "4g", 0, 0.3301, 0], ["Co", "4h", 0, 0.1665, 0.5], ["Ga", "2d", 0, 0.5, 0.5]], "relaxed_in": "r²SCAN", "starting_structure": "a calculated one from the Alexandria database"}, "ground_state": {"method": "r²SCAN", "program": "dft", "energy_above_hull_meV_per_atom": 49}, "notes_on_the_results": {"notes": ["By their coarse meshes of k-points, the list's energies can be several meV off.", "The polarisation is averaged over about 0.1 eV, and is negative since it favours the minority spin.", "Another structure of this formula, one from Alexandria in space group C2/m too but with its atoms arranged differently, lies 8 meV per atom below the crystal.", "This is the lowest state found from 27 collinear starts. The list's distances and energies, per Co, are from rougher runs with fewer k-points, on the structure relaxed from parallel spins. With the two compared states relaxed and with the full k-points, the best other state lies 98 meV per Co higher. The list leaves out further states, from +167 up."]}}